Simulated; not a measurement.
{"formula": "BaScPt2Zn", "space_group": "I-4m2", "property": "relaxed structure and formation energy", "method": {"name": "r²SCAN", "program": "our DFT code", "known_error": "On alloys and other crystals with few anions or none in our tests, it missed measured formation enthalpies by 0.05 eV per atom and volumes by 1.5% on average. Its competing phases and elements may have used any of our builds. Put on one zero, their energies agreed within 0.13 meV per atom in nine of ten, but about one magnetic run in fifty ended in another state."}, "notes": ["A learned potential took the relaxation's first steps, and DFT finished it. No distortion of lower symmetry was looked for, except any that an order of spins or orbitals brings, so the crystal may be unstable against one.", "The values with spin–orbit coupling rest on a further run, with no atom moved. All the others leave it out. In our tests on six compounds, our DFT code and VASP differed by 0.01 eV per atom on average in the coupling's effect on the formation energy.", "The hull is built from a list of measured and predicted phases of these elements, in the same method. Most of those were relaxed by a learned potential and then loosely by DFT, which in a few left the potential's cell as it was.", "In our tests the cohesive energies of 22 transition metals missed by 0.4 eV per atom on average, and a compound carries its elements' errors in proportion.", "The states at the Fermi level are averaged over about 0.1 eV.", "Our list of phases has no other structure of this formula, so none was compared."], "values": {"formation_energy_eV_per_atom": -0.911, "energy_above_hull_meV_per_atom": 60, "cohesive_energy_eV_per_atom": 4.69, "band_gap_eV": 0.0, "states_at_fermi_level_per_eV_per_atom": 0.55, "unenhanced_sommerfeld_coefficient_mJ_per_K2_per_mol_of_atoms": 1.29, "density_g_per_cm3": 9.51, "volume_Å3_per_atom": 22.28, "magnetic_order": "none", "formation_energy_with_spin_orbit_eV_per_atom": -0.883, "band_gap_with_spin_orbit_eV": 0.0, "states_at_fermi_level_with_spin_orbit_per_eV_per_atom": 0.54, "dimensions_of_bonding": 3, "is_polar": false, "nearest_neighbours_Å": {"Pt–Zn": 2.68, "Sc–Pt": 2.68, "Ba–Pt": 3.35}, "neighbours": {"Ba": "8 Pt at 3.35 Å, 4 Sc at 3.70 Å and 4 Zn at 3.70 Å", "Sc": "4 Pt at 2.68 Å, 4 Zn at 3.04 Å and 4 Ba at 3.70 Å [distorted cuboctahedron]", "Pt": "2 Sc at 2.68 Å, 2 Zn at 2.68 Å, 1 Pt at 2.82 Å and 4 Ba at 3.35 Å", "Zn": "4 Pt at 2.68 Å, 4 Sc at 3.04 Å and 4 Ba at 3.70 Å [distorted cuboctahedron]"}, "lowest_mixture_of_other_formulas": [{"formula": "BaPtZn", "space_group": "P6_3/mmc", "share_of_atoms": 0.6, "formation_energy_eV_per_atom": -0.738, "structure_is_from": "OQMD"}, {"formula": "ScPt", "space_group": "Cmcm", "share_of_atoms": 0.4, "formation_energy_eV_per_atom": -1.32, "structure_is_from": "OQMD"}], "energy_above_that_mixture_meV_per_atom": 60}, "structure": {"cell": {"a": 4.304, "c": 12.024}, "sites": [["Ba", "2a", 0, 0, 0], ["Sc", "2c", 0, 0.5, 0.25], ["Pt", "4e", 0, 0, 0.3828], ["Zn", "2d", 0, 0.5, 0.75]], "relaxed_in": "r²SCAN", "before_relaxation": {"source": "a calculated one from the Alexandria database", "space_group": "I-4m2", "cell": {"a": 4.351, "c": 12.066}, "sites": [["Ba", "2a", 0, 0, 0], ["Sc", "2c", 0, 0.5, 0.25], ["Pt", "4e", 0, 0, 0.3826], ["Zn", "2d", 0, 0.5, 0.75]]}}, "notes_on_the_results": {"notes": ["The formation energy is relative to bcc Ba, hcp Sc (ferromagnetic in r²SCAN, unlike the real metal; the moments lower that metal by about 40 meV per Sc atom), fcc Pt and hcp Zn.", "The ScPt in the mixture lies 15 meV per atom below a measured form, which is in space group Pm-3m (COD 1523662).", "No lower state came from starting with parallel or opposed spins."]}, "run_times": {"relaxation_and_ground_state": ["The learned potential PET-MAD, first guess at the structure, which DFT may not use (5 atoms): 17 s on 4 vCPUs (AMD EPYC).", "Our DFT code, r²SCAN single point, 9 runs: from 9 s (5 atoms, 256 k-points, light settings) to 23 s (10 atoms, 128 k-points, spin-polarised, light settings) on 4 vCPUs (AMD EPYC), summing to 2.3 min.", "Our DFT code, r²SCAN single point (10 atoms, 144 k-points, spin-polarised, light settings): 15 s on 16 vCPUs (AMD EPYC).", "Our DFT code, r²SCAN relaxation (5 atoms, 400 k-points, 5 steps): 21 s on 4 vCPUs (AMD EPYC).", "Our DFT code, r²SCAN single point with band energies (5 atoms, 400 k-points, bands at 184 k-points): 28 s on 4 vCPUs (AMD EPYC).", "Our DFT code, r²SCAN single point with density of states (5 atoms, 243 k-points, 1,944-point k-mesh for the density of states): 22 s on 4 vCPUs (AMD EPYC).", "Our DFT code, r²SCAN+SOC single point with density of states (5 atoms, 243 k-points, 1,944-point k-mesh for the density of states): 21 s on 16 vCPUs (AMD EPYC).", "Together these used 25 vCPU-minutes."]}}